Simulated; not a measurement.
{"material": "perovskite BaZrO₃ with 1 Ga for Zr and 1 Ta for Zr in 8 formula units, in the lowest arrangement found, stress-free", "wanted": "its permittivity, soft modes and gap, as a capacitor's dielectric", "series": ["perovskite BaMO₃ with 1 Ga for M and 1 Ta for M in 8 formula units, in the lowest arrangement found, stress-free: M changes", "perovskite BaZrO₃ with 1 M for Zr and 1 Ta for Zr in 8 formula units, in the lowest arrangement found, stress-free: M changes", "perovskite BaZrO₃ with 1 Ga for Zr and 1 M for Zr in 8 formula units, in the lowest arrangement found, stress-free: M changes", "perovskite BaZrO₃ with 1 Ga for Zr in 8 formula units, made neutral, in the lowest arrangement found, stress-free: what makes it neutral changes", "perovskite AZrO₃ with 1 Ga for Zr and 1 Ta for Zr in 8 formula units, in the lowest arrangement found, stress-free: A changes"], "method": "Plane-wave PAW DFT in VASP 6.6.1 (a patched build, r10 and r13), at 0 K and without spin, in a neutral periodic cell, Ba₈Zr₆GaTaO₂₄. It has a cutoff of 600 eV, mostly the GW potentials, a correction for Pulay stress, and 8 k-points, moved a quarter of a step off Γ. The learned potential PET-MAD relaxed all 3 distinct arrangements of the added and missing atoms. It then searched for distortions from 40 shaken starts, and PBEsol relaxed its lowest 3 minima and went on from the lowest. Each functional relaxed the atoms and the lattice itself, and went on downhill wherever a vibration at Γ was unstable, alone or with a strain, whose stiffness was taken from the learned potential. So only distortions with this cell's period were tried. Force constants are by central differences: along all 117 directions in PBEsol, and along the soft and polar ones (20 in r²SCAN+rVV10 and 22 in the LDA) in the others, with PBEsol's between the rest. Optical permittivities and Born charges are by perturbation theory, which VASP doesn't have for meta-GGAs. So each permittivity that is labelled r²SCAN+rVV10 has that functional's structure and forces, but PBEsol's optical part and Born charges on that structure. For fields of 1 MV/cm, the atoms are relaxed at fixed strain under the field's forces on their zero-field Born charges, with the symmetry that the field leaves. Gaps are on a finer mesh through Γ. A hybrid's is for the r²SCAN+rVV10 structure, as PBEsol's gap there plus the hybrid's change from it on a coarse mesh. The dielectric-dependent hybrid is PBE0 with its share of exact exchange set to 1 over PBEsol's mean optical permittivity there. In r²SCAN+rVV10 the force on an atom of Ga has a numerical ripple as it crosses the real-space grid. That was measured by sliding the whole crystal rigidly, at one k-point, and taken off the force constants, though some of it remains in the structure and in the values in a field. In the LDA the force constants and the relaxations in a field have a real-space grid twice as fine as the structure's, since the force on Zr is sensitive to it.", "definitions": "Permittivities are relative and at fixed strain, for one domain with classical ions at 0 K, and have no part from moving walls, hopping defects or carriers. a, b and c are the conventional axes of the ideal perovskite structure, as this cell deforms them. Where it shears them, values along a, b and c are along the three perpendicular directions that lie nearest to them. A mean is a third of the trace. A numerical range is for every force constant being 0.1 eV/Å² stiffer or softer, and a permittivity is given as over a value where a direction that carries a dipole is too flat to resolve. The permittivity between two fields is the change in electric displacement over the change in field, each applied to the relaxed cell. An axis's soft mode is the lowest transverse vibration that gives at least a tenth of the ions' permittivity along it, or else the one that gives most. Where several give about a tenth, a slight change in the forces can change which that is. A negative frequency is an imaginary one. A polar distortion is one that allows a polarisation which the ions on their ideal sites wouldn't, and may be only a dopant's off-centring. Shifts are from the nearest ideal sites, less the anions' mean shift. Their polarisation has no part from the electrons, and includes that of the atoms that move around a dopant or vacancy, which isn't ferroelectricity. Space groups hold within 0.012 Å, and coordinations are Hoppe's effective ones. A cell's framework is the bonds of the cations on Zr's sites, up to 1.3 times each one's mean length. The cell counts as its phase while it keeps most of the ideal framework's bonds, gains few others, and keeps roughly its shape, so it may be tilted, distorted, or rebuilt around a dopant.", "known_errors": ["Against measurements, where the first method is judged by marks that were set beforehand. In these checks alone, a cell with any polar distortion counts as having a 1/ε of 0, since none of the measured crystals is ferroelectric.", "1/ε of zirconates, hafnates, scandates and like perovskites at room temperature, in r²SCAN+rVV10, PBEsol and the LDA: 22 values are off by a mean 10%, 13% and 11%, or with signs −2.5%, −8% and −2.3% (mark 20%). That passes.", "1/ε between undoped oxides or their axes, in r²SCAN+rVV10, PBEsol and the LDA: 20 changes are off by 23%, 24% and 26% of their mean size (mark 50%); the sign is right in 20, 20 and 20 of 20 (mark 80%). That passes. Scored again afterwards, with each polar cell's own permittivity: 20 changes are off by 24%, 26% and 26% of their mean size; the sign is right in 20, 19 and 20 of 20.", "1/ε with doping or alloying, in rutile, perovskites and MgO, where Al in rutile has only a sign, in r²SCAN+rVV10, PBEsol and the LDA: 7 changes are off by 132%, 122% and 136% of their mean size (mark 50%); the sign is right in 8, 5 and 7 of 10 (mark 80%). That misses. Scored again afterwards, with each polar cell's own permittivity: 7 changes are off by 62%, 72% and 63% of their mean size; the sign is right in 8, 6 and 7 of 10.", "The permittivity in a field has no check against measurements for such oxides.", "Undoped oxides' soft modes at room temperature, in r²SCAN+rVV10, PBEsol and the LDA: 11 values are off by a mean 17%, 27% and 15%, or with signs −14%, −27% and −9% (mark 15%). That misses.", "Undoped oxides' lattice constants at room temperature, in r²SCAN+rVV10, PBEsol and the LDA: 12 values are off by a mean 0.2%, 0.3% and 1.2%, or with signs −0.2%, −0.3% and −1.2% (mark 0.5%). That passes.", "Undoped oxides' optical permittivity, which for the first method is PBEsol's on its structure, in r²SCAN+rVV10, PBEsol and the LDA: 7 values are off by a mean 15%, 16% and 15%, or with signs 15%, 16% and 15% (mark 10%). That misses.", "Undoped oxides' gaps, mostly optical ones, in HSE06, the dielectric-dependent hybrid, r²SCAN+rVV10, PBEsol and the LDA: 18 values are off by a mean 8%, 6%, 29%, 42% and 40%, or with signs −2.6%, 3.0%, −29%, −42% and −40% (mark 10%); 11 changes are off by 38%, 20%, 38%, 48% and 43% of their mean size (mark 50%); the sign is right in 10, 11, 10, 9 and 10 of 11 (mark 80%). That passes.", "A ferroelectric cell's permittivity is that of one frozen domain. So a dopant or strain that makes it more polar can lower it here, and yet raise it at room temperature, by bringing the Curie point nearer. No such permittivity has a check against measurements.", "A finer k-mesh moved a soft mode's force constant by up to 0.1 eV/Å² in rutile, anatase and SrTiO₃, which is about 3% of a permittivity of 100, and 30% of one of 1,000. Equivalent axes can differ by as much. Four cases were repeated whole on finer meshes, which moved their gaps by under 1%.", "In the first 63 repeats in Quantum ESPRESSO, with other potentials, PBEsol's 1/ε differed by a median 3%. Soft crystals differed more: KTaO₃'s permittivity was about 330 here and 2,500 there, and BaO's 109 and 75.", "A doped cell is one arrangement, and not an average over them. So the arrangement, and the cell's shape, can decide the sign of a change, and of a trend with the share.", "The learned potential slightly favours polar forms. Of the first 135 cells that were searched again from another seed, two ended lower, by 1 and 4 meV per formula unit. "], "doubts": ["Some of these results are doubtful; see the notes after them."], "static_permittivity_along_a_b_c": {"r²SCAN+rVV10": [45.2, 45.2, 48.6], "PBEsol": [51.3, 51.3, 54.8], "LDA": [45.7, 45.7, 46.6]}, "mean_static_permittivity": {"r²SCAN+rVV10": 46.4, "PBEsol": 52.4, "LDA": 46.0}, "optical_permittivity_along_a_b_c": {"PBEsol on the r²SCAN+rVV10 structure": [4.97, 4.97, 4.96], "PBEsol": [4.97, 4.97, 4.98], "LDA": [4.95, 4.95, 4.98]}, "along c (the most polarisable axis in PBEsol)": {"static_permittivity's_numerical_range": {"r²SCAN+rVV10": [47.0, 50.4], "PBEsol": [52.7, 57.1], "LDA": [45.1, 48.2]}, "permittivity_between_fields_of_±1_MV_per_cm": {"r²SCAN+rVV10": 48.7, "PBEsol": 53.9, "LDA": 46.1}, "polarisation_gained_in_each_field_uC_per_cm2": {"r²SCAN+rVV10": [4.23, 4.23], "PBEsol": [4.68, 4.68], "LDA": [3.99, 3.99]}, "energy_stored_in_each_field_J_per_cm3": {"r²SCAN+rVV10": [2.11, 2.11], "PBEsol": [2.31, 2.31], "LDA": [1.98, 1.98]}}, "soft_mode_along_a_b_c_per_cm": {"r²SCAN+rVV10": [117, 117, 121], "PBEsol": [107, 107, 116], "LDA": [115, 115, 126]}, "its_share_of_the_ions'_permittivity": {"r²SCAN+rVV10": [0.27, 0.27, 0.54], "PBEsol": [0.11, 0.11, 0.56], "LDA": [0.23, 0.23, 0.53]}, "the_cell's_lowest_and_highest_optical_vibration_per_cm": {"PBEsol": [53, 813]}, "gap_eV": {"r²SCAN+rVV10": 3.37, "PBEsol": 2.9, "LDA": 2.9, "HSE06": 4.38, "dielectric-dependent hybrid": 4.69}, "dielectric-dependent_hybrid's_share_of_exact_exchange": 0.201, "space_group": {"r²SCAN+rVV10": "P4/m", "PBEsol": "P4/m", "LDA": "P4/m"}, "a_b_c_A": {"r²SCAN+rVV10": [4.156, 4.156, 4.153], "PBEsol": [4.137, 4.137, 4.15], "LDA": [4.102, 4.102, 4.122]}, "angles_deg": {"r²SCAN+rVV10": [90.0, 90.0, 90.0], "PBEsol": [90.0, 90.0, 90.0], "LDA": [90.0, 90.0, 90.0]}, "volume_per_formula_unit_A3": {"r²SCAN+rVV10": 71.72, "PBEsol": 71.03, "LDA": 69.35}, "mean_polar_shift_of_Zr_along_a_b_c_A": {"r²SCAN+rVV10": [0.0, 0.0, 0.0], "PBEsol": [0.0, 0.0, 0.0], "LDA": [0.0, 0.0, 0.0]}, "mean_angle_at_the_anions_that_join_octahedra_deg": {"r²SCAN+rVV10": 179.9, "PBEsol": 175.3, "LDA": 174.4}, "what_explains_them_in_r²SCAN+rVV10": {"by_element": {"Ba": {"mean_bond_A": 2.934, "shortest_bond_A": 2.855, "coordination": 11.9, "largest_shift_A": 0.09, "mean_PBEsol_born_charge_along_a_b_c_e": [2.76, 2.76, 2.76]}, "Zr": {"mean_bond_A": 2.092, "shortest_bond_A": 2.066, "coordination": 6.0, "largest_shift_A": 0.0, "mean_PBEsol_born_charge_along_a_b_c_e": [6.08, 6.08, 6.07]}, "Ta": {"mean_bond_A": 2.0, "shortest_bond_A": 1.993, "coordination": 6.0, "largest_shift_A": 0.0, "mean_PBEsol_born_charge_along_a_b_c_e": [7.32, 7.32, 7.37]}, "Ga": {"mean_bond_A": 2.055, "shortest_bond_A": 2.038, "coordination": 6.0, "largest_shift_A": 0.0, "mean_PBEsol_born_charge_along_a_b_c_e": [3.96, 3.96, 3.91]}, "O": {"largest_shift_A": 0.08, "mean_PBEsol_born_charge_along_a_b_c_e": [-2.91, -2.91, -2.91]}}, "framework's_bonds": {"ideal": 48, "lost": 0, "new": 0}, "valence_edge": {"over_the_mean_potential_at_the_oxygen_cores_eV": 121.89, "elements'_shares": {"O": 0.99}}, "conduction_edge": {"over_the_mean_potential_at_the_oxygen_cores_eV": 125.26, "elements'_shares": {"Zr": 0.54, "Ta": 0.37, "O": 0.06}}}, "changes": {"from": "perovskite BaZrO₃, stress-free", "1000 over the mean static permittivity": {"r²SCAN+rVV10": 1.0, "PBEsol": 1.1, "LDA": 1.2, "methods_agree_on_the_sign": "yes"}, "the permittivity between fields of ±1 MV/cm along the most polarisable axis": {"r²SCAN+rVV10": 0.3, "PBEsol": -2.3, "LDA": -3.7, "methods_agree_on_the_sign": "too close to tell"}, "the gap, in eV": {"r²SCAN+rVV10": -0.37, "PBEsol": -0.35, "LDA": -0.38, "HSE06": -0.37, "dielectric-dependent hybrid": -0.38, "methods_agree_on_the_sign": "yes"}}, "r²SCAN+rVV10_structure": {"cell_A": [[8.312, 0.0, 0.0], [0.0, 8.312, 0.0], [0.0, 0.0, 8.306]], "fractional_positions": {"Ba": "0.9929 0.0071 0.0043; 0.9929 0.0071 0.4957; 0.9929 0.4929 0.0043; 0.9929 0.4929 0.4957; 0.5071 0.0071 0.0043; 0.5071 0.0071 0.4957; 0.5071 0.4929 0.0043; 0.5071 0.4929 0.4957", "Zr": "0.2500 0.2500 0.2500; 0.2500 0.2500 0.7500; 0.2500 0.7500 0.7500; 0.7500 0.2500 0.7500; 0.7500 0.7500 0.2500; 0.7500 0.7500 0.7500", "Ta": "0.2500 0.7500 0.2500", "Ga": "0.7500 0.2500 0.2500", "O": "0.2500 0.2500 0.0013; 0.9983 0.2501 0.2500; 0.2499 0.9910 0.2500; 0.2500 0.2500 0.4987; 0.0001 0.2493 0.7500; 0.2507 0.9992 0.7500; 0.2500 0.7500 0.0100; 0.0090 0.7499 0.2500; 0.2501 0.5090 0.2500; 0.2500 0.7500 0.4900; 0.0008 0.7507 0.7500; 0.2493 0.5008 0.7500; 0.7500 0.2500 0.0046; 0.5017 0.2499 0.2500; 0.7501 0.0017 0.2500; 0.7500 0.2500 0.4954; 0.4999 0.2507 0.7500; 0.7493 0.9999 0.7500; 0.7500 0.7500 0.0013; 0.4910 0.7501 0.2500; 0.7499 0.4983 0.2500; 0.7500 0.7500 0.4987; 0.4992 0.7493 0.7500; 0.7507 0.5001 0.7500"}}, "notes_on_the_results": {"doubts": ["In r²SCAN+rVV10 a vibration is so flat that the space group, and the directions of any tilts or polarisation, aren't settled."]}, "run_times": ["a search with the learned potential PET-MAD (40 atoms): 197 s on 16 vCPUs (Intel Xeon).", "PBEsol relaxation in VASP, 5 runs (40 atoms): 381 to 1,259 s each on 32 vCPUs (AMD EPYC).", "PBEsol forces on displaced atoms in VASP, 3 runs (40 atoms): 1,163 to 1,894 s each on 32 vCPUs (AMD EPYC, Intel Xeon).", "r²SCAN+rVV10 relaxation in VASP, 4 runs (40 atoms): 920 to 2,159 s each on 32 vCPUs (AMD EPYC, Intel Xeon).", "PBEsol permittivity and Born charges by perturbation theory in VASP, 2 runs (40 atoms): 1,834 to 2,499 s each on 32 vCPUs (AMD EPYC).", "r²SCAN+rVV10 forces on displaced atoms in VASP, 3 runs (40 atoms): 1,133 to 1,824 s each on 32 vCPUs (AMD EPYC).", "r²SCAN+rVV10 forces on a crystal that slides across the grid in VASP (40 atoms): 2,632 s on 16 vCPUs (AMD EPYC).", "LDA relaxation in VASP (40 atoms): 482 s on 32 vCPUs (Intel Xeon).", "LDA forces on displaced atoms in VASP, 3 runs (40 atoms): 512 to 2,015 s each on 32 vCPUs (AMD EPYC).", "r²SCAN+rVV10 relaxation under constant forces in VASP (40 atoms): 1,766 s on 32 vCPUs (AMD EPYC).", "r²SCAN+rVV10 levels on a fine mesh in VASP (40 atoms): 888 s on 32 vCPUs (Intel Xeon).", "PBEsol relaxation under constant forces in VASP (40 atoms): 380 s on 32 vCPUs (AMD EPYC).", "PBEsol levels on a fine mesh in VASP, 2 runs (40 atoms): 559 to 678 s each on 32 vCPUs (AMD EPYC, Intel Xeon).", "LDA permittivity and Born charges by perturbation theory in VASP (40 atoms): 2,036 s on 32 vCPUs (Intel Xeon).", "LDA relaxation under constant forces in VASP (40 atoms): 356 s on 32 vCPUs (Intel Xeon).", "LDA levels on a fine mesh in VASP (40 atoms): 870 s on 32 vCPUs (AMD EPYC).", "HSE06 single point in VASP (40 atoms): 3,142 s on 32 vCPUs (AMD EPYC).", "dielectric-dependent hybrid single point in VASP (40 atoms): 1,688 s on 32 vCPUs (AMD EPYC)."]}